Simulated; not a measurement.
{"formula": "LaYZn2As2O2", "space_group": "P4mm", "property": "point defect", "of": {"defect": "N on O's site"}, "method": {"name": "HSE06 supercell at one k-point, with the atoms held where r²SCAN left them after a search in PBEsol, and corrected for its size", "program": "VASP 6.6.1, with our DFT code for the band gap and the permittivities, and pydefect 0.10.1 for the correction"}, "notes": ["Charges from +1 to −1 were calculated, in a supercell of 64 atoms whose images lie 11.4 Å apart. There, at one mean-value k-point, away from Γ, VASP relaxed nine defect structures with PBEsol, and then, with r²SCAN, the best at each charge that the defect held. A relaxation stops, often at its first step in the second functional, once it is predicted to gain under 4 meV more in the first or 8 meV in the second, and that gain is counted. One that runs out of steps may have up to 50 meV left. The size correction (after Kumagai and Oba) uses a static permittivity of 19 to 28 by axis.", "Only the nearest neighbours are listed, so longer bonds may be left out.", "A shallow level's depth isn't the hybrid's own, since the model takes its mass and permittivity from the study in r²SCAN.", "The remaining notes are on the crystal's structure and ground state.", "The gap in r²SCAN is typically 20 to 30% too narrow, by our tests."], "caution": "Some of these results are doubtful; see the notes after them.", "structure": {"cell": {"a": 4.014, "c": 9.005}, "sites": [["La", "1a", 0, 0, 0], ["Y", "1b", 0.5, 0.5, 0.2555], ["Zn", "2c", 0.5, 0, 0.6294], ["As", "1a", 0, 0, 0.456], ["As", "1b", 0.5, 0.5, 0.8042], ["O", "2c", 0.5, 0, 0.1415]], "relaxed_in": "r²SCAN", "starting_structure": "a calculated one from the Open Quantum Materials Database"}, "values": {"host_band_gap_eV": 1.57, "stable_charges": [0, -1], "transition_levels": [{"charges": "0/-1", "above_valence_band_eV": 0.01, "below_conduction_band_eV": 1.56, "kind": "shallow acceptor"}]}, "ground_state": {"method": "r²SCAN", "program": "our DFT code", "energy_above_hull_meV_per_atom": 10, "magnetic_order": "none"}, "notes_on_the_results": {"notes": ["VASP then ran HSE06 on two of the defect's structures and on the perfect cell, with the atoms held. Those are the states that were stable in r²SCAN or might become so, and the hybrid hasn't tested any other charge. The valence-band top is the perfect cell's highest level, moved by r²SCAN's step from its k-point to the true top, and the gap of 1.6 eV is HSE06's by our DFT code.", "As the Fermi level rises through the gap, the defect's charge goes from 0 to −1. (0/−1) is shallow: no deeper state of its hole was found, and a hydrogen-like model with a calculated band mass of 0.63 free-electron masses binds it by roughly 0.014 eV. No positive state was found to be stable in the gap.", "Counting from the valence-band top, the study from r²SCAN's energies, in the same gap, has (0/−1) shallow, about 0.014 eV from the valence-band top by a hydrogen-like model.", "At a charge of −1, it has 2 Y at 2.21 Å and 2 La at 2.31 Å, where O had 2 Y at 2.25 Å and 2 La at 2.38 Å.", "In HSE06 some of the charge is in a band at a charge of 0, so that state is left out.", "These further numbers aren't settled. A state at a charge of 0 isn't counted, since some of the charge is in a band. If it is counted, then by HSE06's own states, at 0 and −1, (0/−1) lies 0.14 eV above the valence-band top. The energy of so spread a hole depends on the cell. At its one k-point, the perfect crystal's highest filled level lies 0.10 eV below the valence-band top, and the hole gains up to 0.11 eV by exchange with itself."], "on_the_method": {"known_error": "Only two deep acceptors' levels were checked, which were 0.06 and 0.13 eV deeper than measured."}}, "run_times": {"this_property": ["Our DFT code, r²SCAN single point (8 atoms, 64 k-points): 22 s on 4 vCPUs (Intel Xeon).", "Our DFT code, HSE06 single point with band energies (8 atoms, 147 k-points, bands at 1 k-point): 1.8 min on 16 vCPUs (Intel Xeon).", "Our DFT code, r²SCAN single point with band energies (8 atoms, 128 k-points, bands at 4 k-points): 14 s on 4 vCPUs (Intel Xeon).", "Our DFT code, r²SCAN DFPT Γ-point phonons, permittivity and Born charges with their ground state (8 atoms, 144 k-points, 486-point k-mesh for the density and further k-points of its own for the field's response): 90 s on 16 vCPUs (Intel Xeon).", "pydefect, finite-size charge corrections, 9 runs: 1 to 3 s each on 4 vCPUs, summing to 19 s.", "Its runs, timed or not, include those on the perfect crystal, and the semilocal search for the defect's structures."]}}